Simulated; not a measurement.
{"formula": "BaPbHgO2I2", "space_group": "Cm", "property": "band gap", "method": {"name": "HSE06, without phonons or spin–orbit coupling, but for the values that name the coupling", "program": "dft", "known_error": "In our tests on ten halides of Tl or Pb, HSE06 without spin–orbit coupling missed the measured gap by 0.3 eV on average, either way."}, "notes": ["HSE06's band edges were sought on its k-mesh, at points where the ground state's bands lie at or near their edges, and where its own levels pointed to a narrower gap. So a place that symmetry doesn't fix is usually taken from those bands, and is only rough.", "The change that spin–orbit coupling makes to the gap is from HSE06 made self-consistent with it.", "In our tests on five halides of Tl or Pb, HSE06's gap with the coupling was 0.4 to 1.0 eV narrower than the measured one.", "Coordinates of k are in the reciprocal axes of the conventional cell."], "structure": {"cell": {"a": 12.28, "b": 4.249, "c": 8.743, "beta": 123.39}, "sites": [["Ba", "2a", 0, 0, 0], ["Pb", "2a", 0.3866, 0, 0.562], ["Hg", "2a", 0.1844, 0, 0.7523], ["O", "2a", 0.0004, 0, 0.6968], ["O", "2a", 0.3706, 0, 0.8128], ["I", "2a", 0.6148, 0, 0.4078], ["I", "2a", 0.7647, 0, 0.1084]], "relaxed_in": "r²SCAN+rVV10", "starting_structure": "a calculated one from the Open Quantum Materials Database"}, "values": {"band_gap_eV": 3.4, "gap_type": "indirect", "valence_top_at": "near k = (1, 0.08, −0.5)", "conduction_bottom_at": "zone-boundary point k = (0, 0, 0.5)", "least_direct_gap_eV": 3.45, "least_direct_gap_at": "zone-boundary point k = (0, 0, 0.5)", "band_gap_with_spin_orbit_eV": 2.8, "least_direct_gap_with_spin_orbit_eV": 3.12}, "ground_state": {"method": "r²SCAN+rVV10", "program": "dft", "energy_above_hull_meV_per_atom": 1, "band_gap_eV": 2.8, "band_gap_with_spin_orbit_eV": 2.24, "magnetic_order": "none"}, "run_times": {"this_property": ["HSE06 single point with band energies, 2 runs (7 atoms): 13 s (24 k-points, bands at 3 k-points) and 52 s (60 k-points, bands at 8 k-points) on 16 vCPUs (Intel Xeon).", "HSE06+SOC single point with band energies (7 atoms, 24 k-points, bands at 3 k-points): 2.6 min on 16 vCPUs (Intel Xeon).", "Together these used 59 vCPU-minutes."]}}